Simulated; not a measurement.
{"formula": "Rb2SrMgBr6", "space_group": "P2_1/c", "property": "band gap", "method": {"name": "HSE06, without phonons or spin–orbit coupling, but for the values that name the coupling", "program": "dft"}, "notes": ["Coordinates of k are in the reciprocal axes of the conventional cell."], "values": {"band_gap_eV": 5.55, "gap_type": "indirect", "valence_top_at": "zone-boundary point k = (0.5, 0.5, −0.5)", "conduction_bottom_at": "Γ", "least_direct_gap_eV": 5.58, "least_direct_gap_at": "Γ", "band_gap_with_spin_orbit_eV": 5.48}, "structure": {"cell": {"a": 7.637, "b": 7.936, "c": 13.39, "beta": 124.45}, "sites": [["Rb", "4e", 0.2725, 0.066, 0.752], ["Sr", "2a", 0, 0, 0], ["Mg", "2d", 0.5, 0, 0.5], ["Br", "4e", 0.1862, 0.0114, 0.2653], ["Br", "4e", 0.2521, 0.6859, 0.0398], ["Br", "4e", 0.3579, 0.2155, 0.0405]], "relaxed_in": "r²SCAN+rVV10", "starting_structure": "a calculated one from the Alexandria database"}, "ground_state": {"method": "r²SCAN+rVV10", "program": "dft", "energy_above_hull_meV_per_atom": 25, "band_gap_eV": 5.02, "magnetic_order": "none"}, "notes_on_the_results": {"notes": ["The gap with spin–orbit coupling is HSE06's, less the 0.07 eV that the coupling takes from the gap in r²SCAN on this structure.", "In r²SCAN the coupling makes the gap direct."], "on_the_method": {"known_error": "In our tests on ten ionic halides to which it gave 4 to 6 eV, HSE06 was 1.1 to 2.6 eV narrower than the measured band gap."}}, "run_times": {"this_property": ["HSE06 single point with band energies (20 atoms, 8 k-points, bands at 4 k-points): 40 s on 16 vCPUs (Intel Xeon).", "r²SCAN single point (20 atoms, 18 k-points): 21 s on 4 vCPUs (Intel Xeon).", "r²SCAN single point (20 atoms, 75 k-points): 16 s on 16 vCPUs (Intel Xeon).", "r²SCAN single point with band energies, 3 runs (20 atoms, 18 k-points): from 10 s (bands at 17 k-points) to 30 s (bands at 67 k-points) on 16 vCPUs (Intel Xeon), summing to 55 s.", "r²SCAN+SOC single point with band energies (20 atoms, 18 k-points, with a search for the band edges over many further k-points): 33 s on 16 vCPUs (Intel Xeon).", "Together these used 40 vCPU-minutes.", "Of these, the runs added for a study of the band edges with spin–orbit coupling (methods run: r²SCAN, r²SCAN+SOC) used 29 vCPU-minutes.", "A calculation may also rest on runs that weren't added for it."]}}